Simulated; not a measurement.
{"formula": "Ca2RhIr3Sb4", "space_group": "P-4m2", "property": "band gap", "method": {"name": "HSE06, without phonons or spin–orbit coupling", "program": "dft", "known_error": "In our tests HSE06 closed several narrow gaps, of up to 0.3 eV, and an optical one of 0.75 eV. A zero can also be false where the real crystal has a lower symmetry."}, "notes": ["The run keeps the crystal's symmetry, so it could miss a gap that needs orbitals or charges to order.", "An atomic sphere holds only a third to three quarters of a 4d or 5d ion's spin."], "caution": "The crystal's structure or ground state is in some doubt; see the notes after the results.", "structure": {"cell": {"a": 4.489, "c": 10.615}, "sites": [["Ca", "2g", 0, 0.5, 0.2459], ["Rh", "1a", 0, 0, 0], ["Ir", "1b", 0.5, 0.5, 0], ["Ir", "2g", 0, 0.5, 0.6258], ["Sb", "1c", 0.5, 0.5, 0.5], ["Sb", "1d", 0, 0, 0.5], ["Sb", "2g", 0, 0.5, 0.8686]], "relaxed_in": "r²SCAN", "starting_structure": "a calculated one from the Alexandria database"}, "values": {"band_gap_eV": 0.0, "sizes_of_the_largest_moments_within_atomic_spheres_μB": {"Rh": 0.4, "Ir": 0.24}}, "ground_state": {"method": "r²SCAN", "program": "dft", "energy_above_hull_meV_per_atom": 60, "band_gap_eV": 0.0, "band_gap_with_spin_orbit_eV": 0.0, "magnetic_order": "ferromagnetic", "kind_of_order_is_decided_in_this_method": false}, "notes_on_the_results": {"notes": ["Neither spin has a gap at the Fermi level in HSE06.", "The remaining notes are on the crystal's structure and ground state.", "The magnetic order is undecided, since the lowest states are too close to rank with confidence. DFT often gives a metal weak moments that the real one lacks, so this one's may not be real."]}, "run_times": {"this_property": ["HSE06 single point with band energies (10 atoms, 72 k-points, bands at 7 k-points, spin-polarised): 70 s on 16 vCPUs (AMD EPYC)."]}}